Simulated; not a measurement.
{"formula": "TaNbWMn", "space_group": "F-43m", "property": "optical response and colour of a metal", "method": {"name": "r²SCAN", "program": "dft", "known_error": "In our tests on 21 metals, its reflectance near 633 nm missed the measured one by 4 percentage points in the median, but by 19 to 28 in copper, TiN and AuAl₂, and in an earlier test by 38 in VN."}, "notes": ["The spectrum is that of independent particles, without local fields or spin–orbit coupling. The free electrons' damping isn't calculated, but taken as 0.1 eV. The transitions between bands are smeared by 0.1 eV, and their lifetimes, which would smooth peaks and dips, are left out.", "A reflectance is a flat surface's at normal incidence, and the colour is that of its mirror reflection in daylight. They and ε are means over polarisations. The film is free-standing and has that mean ε, and the sunlight is AM1.5G. The sphere is far smaller than the wavelength, and a value for a range is a mean over photon energy. The dip is the lowest clear local minimum from 390 to 750 nm, and its place is only rough.", "These are the figures of the magnetic order that is given, and can change much with that order. The plasma energy and colour can be far off if the moments are false.", "The lowest plasmon is taken as the first energy at which ε₁ rises through zero with an ε₂ under 2, or under 5 if that zero is sharp. The strongest peak of energy loss can lie far higher. Over 8 eV ε₁ often grazes zero, so the plasmon can be many eV wide, and another zero could have counted. Its energy hasn't been tested against measurement.", "The remaining notes are on the crystal's structure and ground state.", "r²SCAN can give a metal moments that are too large, or that the real one lacks, and can choose the wrong order."], "caution": "The crystal's structure or ground state is in some doubt; see the notes after the results.", "values": {"unscreened_plasma_energy_of_free_electrons_eV": 5.55, "lowest_plasmon_eV": 15.36, "interband_onset_eV": null, "reflectance_percent": {"450 nm": 61, "550 nm": 58, "633 nm": 54, "650 nm": 54}, "permittivity_at_633_nm": {"ε1": 9.8, "ε2": 26}, "dip_in_reflectance": {"wavelength_nm": 670, "reflectance_percent": 53}, "interband_ε2": {"0.5 eV": 59, "0.75 eV": 45, "1 eV": 39, "1.25 eV": 38, "1.5 eV": 29, "2 eV": 27, "3 eV": 22, "5 eV": 15}, "colour_CIELAB": {"L*": 81, "a*": -2, "b*": -3, "C*": 4}, "sunlight_absorbed_by_an_opaque_piece_percent": 38, "daylight_through_a_10_nm_film_percent": 13, "absorption_of_a_small_sphere_in_water_um2_per_um3": {"400 to 700 nm": 8.9, "700 to 1350 nm": 4.4}, "mean_interband_ε2_from_800_to_2500_nm": 40}, "structure": {"cell": {"a": 6.313}, "sites": [["Ta", "4a", 0, 0, 0], ["Nb", "4b", 0.5, 0.5, 0.5], ["W", "4c", 0.25, 0.25, 0.25], ["Mn", "4d", 0.75, 0.75, 0.75]], "relaxed_in": "r²SCAN", "starting_structure": "a calculated one from the Alexandria database"}, "ground_state": {"method": "r²SCAN", "program": "dft", "energy_above_hull_meV_per_atom": 113, "magnetic_order": "ferromagnetic", "kind_of_order_is_decided_in_this_method": false}, "notes_on_the_results": {"notes": ["The mean ε₁ first rises through zero at 1.57 eV, but with an ε₂ of 28 that is too damped to count as a plasmon. The lowest zero that is sharp, or has little loss, is the plasmon at 15.36 eV.", "Up to 8 eV, the mean ε₂ of the transitions between bands has a local peak of 33 at 2.4 eV. It is already over 1 at 0.3 eV, the lowest energy that is looked at, so no onset is given. A clear window, in which it stays under 1 just above the plasmon, is looked for only where the plasmon lies under 5 eV.", "The absorption of a small sphere of it in water has no strong, clear peak between 0.5 and 5 eV, but rises to 36 μm² per μm³ by 5 eV. The sphere's plasmon needs ε₁ near −3.5 and a small ε₂.", "The remaining notes are on the crystal's structure and ground state.", "The magnetic order is undecided, since the lowest states are too close to rank with confidence."]}, "run_times": {"this_property": ["r²SCAN single point with independent-particle optics (4 atoms, 3,456 k-points, 68 bands, k·p interpolation between the k-points, spin-polarised): 2.7 min on 4 vCPUs (Intel Xeon)."]}}